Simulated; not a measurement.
{"property": "capture of carriers at a defect's level", "host": "cubic BN", "formula": "BN", "space_group": "F-43m", "defect": "Mn on a site of B", "symbol": "Mn_B", "level": "(+2/+1)", "series": ["Capture at the levels of Mn_B in cubic BN", "Capture at the (+2/+1) level of Mn_B in cubic BN, alone and with a neighbouring defect", "Capture at the (+2/+1) level of defects on a site of B in cubic BN", "Capture at the (+2/+1) level of Mn on a cation's site, in several hosts"], "method": "Every value is calculated by DFT, and not measured, in our plane-wave PAW DFT code. Each is under its method's name: the screened hybrid HSE06; DD-r²SCAN, which is r²SCAN with a share of 1/ε∞ = 0.224 of unscreened exact exchange; the middle-range hybrid HISS; or plain r²SCAN, whose gap is too narrow. The cell has 216 sites, on r²SCAN's lattice, with one mean-value k-point and smooth cutoffs centred on 480 eV (HSE06 and HISS) and 510 eV (DD-r²SCAN and r²SCAN). Each charge's start came from a search of many sites, shapes and spins in r²SCAN and HSE06. HSE06 relaxed those starts. To find two states that a downhill path joins, one charge's structure is then given the other charge and relaxed. Each method relaxed both states at those spins, and followed each along the line through the minima, with closed shells kept unpolarised. Lower electronic states were searched for at both minima's structures, and not at the other points. The points take a looser SCF tolerance than the default, which moved a test's energy by under 0.2 meV. Where the carrier leaves its orbital on the defect, the difference of the two curves is extended as a straight line. Levels have Kumagai and Oba's correction (Phys. Rev. B 89, 195205), and count from that method's own band edges. The ions beyond the cell are added, as a second vibration that a point charge displaces, to the relaxation energies, Huang–Rhys factors, light, barriers and cross-sections. Cross-sections follow Alkauskas, Yan and Van de Walle (Phys. Rev. B 90, 075202), on each method's anharmonic curves. All take HSE06's electron–phonon coupling with the bands within 26 meV of the edge, uncorrected for the cell's charge, and a point charge's Sommerfeld factor at HSE06's harmonic mean mass. That analysis is by our own code. There is no spin–orbit coupling, dispersion term, vibrational entropy or narrowing of the gap by vibrations.", "lab_check": {"result": "This kind missed most of the marks that were set before it was compared with measurements. Only its levels passed. The figures are HSE06's, mostly for Si, Ge and GaN, and no gate oxide or silicon nitride was checked.", "levels": "Passed in HSE06 and DD-r²SCAN, and missed in the other two. 55 of 57 were found, and missed by 0.13 eV on average (10% of the gap), and by up to 0.67. DD-r²SCAN's missed by 0.13, HISS's by 0.18 and r²SCAN's by 0.28. Differences within a host missed by 0.14 eV, which is 90% of their mean size, though those over 0.2 eV had the right sign in 93% of pairs. The only three in oxides (Ga₂O₃ and ZnO) were all about 0.4 eV too shallow (34 to 71% of their depth). HSE06's gaps of GaN and AlN are 8% too narrow, and the other hybrids' 5 to 16% too wide. Oxides' gaps may be further off.", "relaxation_energies": "Missed. 20 were too large by 0.17 eV on average (53% of the measured mean), as an offset and not a factor, and the other hybrids' were larger still. In GaN about 0.07 eV of that comes from how the measured ones are defined. Changes within a host were good to 28%, and those over 0.1 eV had the right sign in 96% of pairs. Ten phonon energies were 37% too low, largely as they leave out the ions beyond the cell.", "light": "Missed. All 16 energies were too low, by 0.45 eV on average (17%; DD-r²SCAN's missed by 12% and HISS's by 11%) and by up to 1.3 in ZnO, though changes over 0.2 eV within a host all had the right sign. Ten widths in GaN were within 11% on average, but their order was unreliable.", "cross_sections": "Missed badly. 30 of 44 got a value. The 16 that release under three times their relaxation energy were off by a median factor of 10, and by up to 10⁵. The other 14 were off by a median factor of about 6,000, and by up to 10¹⁰ or more, nearly all too low, as were all 7 at attractive centres.", "barriers": "Missed. The cross-sections' own had a value for only 11, which missed by 0.02 eV on average, or as much as their size. Of the 16 classical barriers on the curves, 8 were under 0.1 eV, and the rest were 0.12 to 2.3 eV. So a high barrier or a small cross-section here doesn't show that the real capture is slow."}, "known_error": "A random sample, of 69 levels of 25 defects, was repeated in HSE06 in a cell about twice as large, at one k-point. In gaps over 2 eV the levels moved by 0.3% of the gap on average, the relaxation energies by 1.5% of their mean and the barriers by 5% of theirs. In narrower gaps those were 1.3%, 7% and 27%, the last mostly in a few cases. Cross-sections typically moved under twofold, but at worst by over 10⁵ (in Ge). By the later, fuller set of those repeats, about one in nine distances between the minima, and one in seven Huang–Rhys factors, moved by 10% or more. Searching 26 crossings in all coordinates changed their barriers by about 20% of their mean, and lowered 5 by over 0.1 eV. In a small cell, VASP's HSE06 repeated 172 sums of the two relaxation energies to 0.3% of their mean in the wider gaps, and to 0.5% in the narrower. In one more it ended in another electronic state, and was 55% higher. A barrier that rests on an extended curve is rough. Searching 47 defects again, with three times the random moves, found a state that was over 0.1 eV lower at 5 of their 154 stable charges (3%), all in oxides.", "definitions": "Q is the mass-weighted distance along the straight line from the higher charge's minimum (x = 0) to the lower's (x = 1). A charge's relaxation energy is its energy at the other's structure above its own minimum. Its phonon energy is from the cell's curvature along Q about that minimum, and its Huang–Rhys factor counts the phonons in its relaxation. A barrier on the curves is the least classical energy at which the two states meet, with the carrier at its band's edge. Tunnelling or a crossing off the line can make a real activation energy far lower, and a repulsive centre's field adds to it. Marcus's is (released − λ)²/4λ, for the mean relaxation energy λ, where the two are within twofold. A capture is inverted if it releases more than the final charge's relaxation energy. Light's energies are vertical ones, between the level and that band's edge. They're given where they lie in the gap and both charges keep the carrier on the defect, and don't show that it glows. A width is at half height, for a Gaussian. It takes one vibration along the line for all those in the cell, and so is narrower than they would give wherever soft and stiff ones both take part. A cross-section is for direct capture by many phonons alone, into one final structure, and is the coefficient over √(3kT/m), with the density-of-states mass. It leaves out capture through excited or hydrogen-like states, other vibrations, Auger capture and light, so a real one can be far larger. The carrier is taken to be in its band, though many oxides trap holes by themselves. A host's atom between the sites, with an empty site beside it, has sometimes just swung aside by about 1 Å, with its bonds whole. A small v is a vacancy.", "band_gap_eV": {"HSE06": 5.79, "DD-r²SCAN": 6.68, "HISS": 6.65, "r²SCAN": 5.0}, "level_above_valence_band_eV": {"HSE06": 0.32, "DD-r²SCAN": 0.78, "HISS": 0.4, "r²SCAN": 0.21}, "distance_between_the_minima_u½Å": {"HSE06": 0.38, "DD-r²SCAN": 0.39, "HISS": 0.4, "r²SCAN": 0.37}, "longest_move_of_an_atom_Å": {"HSE06": 0.03, "DD-r²SCAN": 0.03, "HISS": 0.03, "r²SCAN": 0.03}, "part_of_each_relaxation_energy_from_ions_beyond_the_cell_eV": 0.15, "states": [{"charge": 2, "net_spin_μB": 2, "structure_in_HSE06": "One Mn lies on a 4-fold site of B, with 4 N at 1.73 Å.", "relaxation_energy_eV": {"HSE06": 0.34, "DD-r²SCAN": 0.35, "HISS": 0.36, "r²SCAN": 0.32}, "phonon_energy_meV": {"HSE06": 102, "DD-r²SCAN": 102, "HISS": 104, "r²SCAN": 100}, "Huang_Rhys_factor": {"HSE06": 2.8, "DD-r²SCAN": 2.8, "HISS": 3.0, "r²SCAN": 2.6}}, {"charge": 1, "net_spin_μB": 1, "structure_in_HSE06": "One Mn lies on a 4-fold site of B, with 4 N at 1.74 to 1.75 Å.", "relaxation_energy_eV": {"HSE06": 0.36, "DD-r²SCAN": 0.37, "HISS": 0.39, "r²SCAN": 0.34}, "phonon_energy_meV": {"HSE06": 110, "DD-r²SCAN": 110, "HISS": 112, "r²SCAN": 108}, "Huang_Rhys_factor": {"HSE06": 2.8, "DD-r²SCAN": 2.9, "HISS": 3.1, "r²SCAN": 2.7}}], "electron_capture": {"reaction": "Mn_B(+2) + e⁻ → Mn_B(+1)", "centre": "attractive", "energy_released_eV": {"HSE06": 5.47, "DD-r²SCAN": 5.9, "HISS": 6.25, "r²SCAN": 4.78}, "barrier_rests_on_an_extended_curve_in": "HSE06, DD-r²SCAN, HISS and r²SCAN", "barrier_on_the_curves_eV": {"HSE06": "over 2.5", "DD-r²SCAN": "over 2.5", "HISS": "over 2.5", "r²SCAN": "over 2.5"}, "Marcus's_barrier_eV": {"HSE06": "over 2.5", "DD-r²SCAN": "over 2.5", "HISS": "over 2.5", "r²SCAN": "over 2.5"}, "emitted_light_eV": {"HSE06": 5.11, "DD-r²SCAN": 5.53, "HISS": 5.86, "r²SCAN": 4.44}, "its_width_at_0_K_eV": {"HSE06": 0.52, "DD-r²SCAN": 0.52, "HISS": 0.54, "r²SCAN": 0.5}, "absorbed_light_that_frees_the_carrier_eV": {"DD-r²SCAN": 6.24, "HISS": 6.61}, "doubts_on_the_cross_section": "In HSE06 the capture releases over three times its relaxation energy, where one vibration gives far too little, and other routes usually take over. The coupling along the line is very weak, as it is where symmetry forbids it, so other vibrations, or a band just past the edge, may carry the capture. An attractive centre often captures much faster through its hydrogen-like states.", "direct_multiphonon_cross_section_at_300_K_cm²": {"HSE06": "under 1e-24", "DD-r²SCAN": "under 1e-24", "HISS": "under 1e-24", "r²SCAN": "under 1e-24"}, "in_HSE06": {"coupling_eV_per_u½Å": 0.0017, "coupling_taken_at": "Mn_B(+1)", "Sommerfeld_factor_at_300_K": 28.0}}, "hole_capture": {"reaction": "Mn_B(+1) + h⁺ → Mn_B(+2)", "centre": "repulsive", "energy_released_eV": {"HSE06": 0.32, "DD-r²SCAN": 0.78, "HISS": 0.4, "r²SCAN": 0.21}, "barrier_on_the_curves_eV": {"HSE06": 0.0, "HISS": 0.0, "r²SCAN": 0.01}, "Marcus's_barrier_eV": {"HSE06": 0.0, "DD-r²SCAN": 0.12, "HISS": 0.0, "r²SCAN": 0.01}, "emitted_light_eV": {"DD-r²SCAN": 0.43}, "absorbed_light_that_frees_the_carrier_eV": {"HSE06": 0.68, "DD-r²SCAN": 1.15, "HISS": 0.79, "r²SCAN": 0.55}, "doubts_on_the_cross_section": "The coupling along the line is very weak, as it is where symmetry forbids it, so other vibrations, or a band just past the edge, may carry the capture.", "direct_multiphonon_cross_section_at_300_K_cm²": {"HSE06": 3.8e-22, "DD-r²SCAN": 1.2e-22, "HISS": 4.1e-22, "r²SCAN": 3.1e-22}, "its_range_among_the_hybrids_in_decades": 0.5, "in_HSE06": {"coupling_eV_per_u½Å": 0.0012, "coupling_taken_at": "Mn_B(+2)", "Sommerfeld_factor_at_300_K": 0.00086, "coefficient_at_300_K_cm³_per_s": 4.4e-15, "cross_section_cm²": {"150 K": 4.6e-23, "450 K": 9.9e-22}, "its_activation_energy_near_300_K_eV": 0.07}}, "agreement_between_methods": {"the_level_lies": {"in the gap's lower half": "HSE06, DD-r²SCAN, HISS and r²SCAN"}, "the_lower_barrier_on_the_curves_is": {"the hole's": "HSE06, DD-r²SCAN, HISS and r²SCAN"}, "the_electron's_capture_is": {"inverted": "HSE06, DD-r²SCAN, HISS and r²SCAN"}, "the_hole's_capture_is": {"not inverted": "HSE06 and r²SCAN", "inverted": "DD-r²SCAN and HISS"}, "range_of_λ_among_the_hybrids_as_percent_of_its_mean": 8}, "atoms_in_HSE06": {"orbital_that_takes_the_carrier": "By Löwdin's projections at x = 0.5 and one k-point, which can make like atoms differ, it has 86% on Mn1 (mostly d), and 0% on the half of the atoms that is furthest from the defect.", "bonds_and_near_distances_that_change_most_Å_from_+2_to_+1": ["B1–N3 1.588 → 1.555", "N4–B8 1.587 → 1.554", "B7–N4 1.587 → 1.555", "N1–B2 1.588 → 1.555", "B4–N2 1.586 → 1.554", "N1–B6 1.586 → 1.554"], "columns": "atom | place at x = 0, in Å from the defect's middle | move to x = 1, in Å | moments at x = 0 and 1, in μB | Bader charges likewise", "nearest_atoms": ["Mn1 | 0.00 0.00 0.00 | 0.00 0.00 0.00 | 2.06 0.97 | 1.67 1.55", "N1 | 1.00 -1.00 -1.00 | 0.00 0.00 -0.02 | -0.03 0.00 | -1.78 -1.91", "N2 | 1.00 1.00 1.00 | 0.00 0.00 0.02 | -0.03 0.00 | -1.78 -1.91", "N3 | -1.00 1.00 -1.00 | 0.00 0.00 -0.02 | -0.03 0.00 | -1.78 -1.91", "N4 | -1.00 -1.00 1.00 | 0.00 0.00 0.02 | -0.02 0.00 | -1.78 -1.92", "B1 | 0.02 1.86 -1.86 | -0.02 -0.01 0.01 | 0.01 0.00 | 2.24 2.24", "B2 | 1.86 0.02 -1.86 | -0.01 -0.02 0.01 | 0.01 0.00 | 2.24 2.24", "B3 | 1.85 -1.86 0.02 | -0.01 0.01 -0.02 | 0.01 0.01 | 2.24 2.23", "B4 | -0.02 1.85 1.86 | 0.02 -0.01 -0.01 | 0.01 0.00 | 2.24 2.24", "B5 | -1.86 1.85 0.02 | 0.01 -0.01 -0.02 | 0.01 0.01 | 2.24 2.23", "B6 | -0.02 -1.86 -1.85 | 0.02 0.01 0.01 | 0.01 0.00 | 2.24 2.24", "B7 | -1.86 0.02 1.86 | 0.01 -0.02 -0.01 | 0.01 0.00 | 2.24 2.24", "B8 | 0.02 -1.86 1.86 | -0.02 0.01 -0.01 | 0.01 0.00 | 2.24 2.24", "B9 | -1.86 -1.86 -0.02 | 0.01 0.01 0.02 | 0.01 0.01 | 2.24 2.23"]}, "curves_in_HSE06": {"columns": "x | Q in u½Å | the cell's energy in eV above its own minimum, of Mn_B(+2) | of Mn_B(+1). Brackets mark a point that the curve leaves out, as one charge's electrons are changing their state there or before it, and a dash one that wasn't obtained.", "points": ["-3.83 | -1.47 | 2.595 | –", "-2.80 | -1.07 | 1.396 | –", "-1.82 | -0.70 | 0.596 | (1.516)", "-0.87 | -0.33 | 0.138 | 0.719", "0.00 | 0.00 | 0.000 | 0.209", "0.50 | 0.19 | 0.046 | 0.053", "1.00 | 0.38 | 0.186 | 0.000", "1.82 | 0.70 | 0.616 | 0.144", "2.66 | 1.02 | 1.327 | 0.607", "3.50 | 1.35 | 2.308 | 1.408", "4.38 | 1.68 | (3.524) | 2.609"]}, "host_crystal": {"primitive_cell_Å": ["1.8049 -1.8049 0.0000", "-1.8049 0.0000 -1.8049", "1.8049 1.8049 0.0000"], "supercell_matrix": [[-3, 0, 3], [-3, 0, -3], [-3, -6, -3]], "nearest_image_Å": 10.8, "means_over_directions_in_r²SCAN": {"optical_permittivity": 4.46, "static_permittivity": 6.93, "mean_longitudinal_optical_phonon_meV": 161}, "masses_of_one_band_and_valley_in_HSE06": {"electron": {"density_of_states": 0.41, "harmonic_mean": 0.37}, "hole": {"density_of_states": 1.0, "harmonic_mean": 0.49}}}, "run_times": ["HSE06 relaxation and search for lower electronic states in our DFT code, 3 runs (216 atoms): 21 to 59 s each on one H100.", "HSE06 in our DFT code: both charges' relaxations, the points of both curves, and the searches for lower electronic states (216 atoms): 238 s on one H100.", "HSE06 relaxation of the perfect supercell, and band edges in the primitive cell, in our DFT code (216 atoms): 10 s on one H100.", "HSE06 electron–phonon couplings with the band edges in our DFT code (216 atoms): 111 s on one H100.", "DD-r²SCAN in our DFT code: both charges' relaxations, the points of both curves, and the searches for lower electronic states (216 atoms): 309 s on one H100.", "DD-r²SCAN relaxation of the perfect supercell, and band edges in the primitive cell, in our DFT code (216 atoms): 12 s on one H100.", "HISS in our DFT code: both charges' relaxations, the points of both curves, and the searches for lower electronic states (216 atoms): 315 s on one H100.", "HISS relaxation of the perfect supercell, and band edges in the primitive cell, in our DFT code (216 atoms): 22 s on one H100.", "r²SCAN in our DFT code: both charges' relaxations, the points of both curves, and the searches for lower electronic states (216 atoms): 711 s on 32 vCPUs (AMD EPYC 9755).", "r²SCAN relaxation of the perfect supercell, and band edges in the primitive cell, in our DFT code (216 atoms): 12 s on 32 vCPUs (AMD EPYC 9755)."]}